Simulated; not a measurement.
{"formula": "Ta2VTe4", "space_group": "C2/m", "property": "magnetic ground state among collinear orders", "method": {"name": "r²SCAN", "program": "dft", "known_error": "On metals of V to Ni other than oxides and halides in our tests, it told rightly whether a magnet has a net moment or is an antiferromagnet in 82 of 96, made strong magnets' net moments 14% too large on average, and gave moments to 13 of 22 that have no magnetic order. Its competing phases and elements may have used any of our builds. Put on one zero, their energies agreed within 0.13 meV per atom in nine of ten, but about one magnetic run in fifty ended in another state."}, "notes": ["The moments are spins alone, and a site's is that within a sphere whose radius is about 0.4 of its atom's shortest bond.", "The values with spin–orbit coupling rest on a further run, with no atom moved and the spins started along c. All the others leave it out.", "Plain r²SCAN's moments in the antiferromagnetic metals that we tested were about right where the measured ones are large, but 1 to 2 μB too high where those are about 2 μB or less. Plain r²SCAN also gives moments, small or large, to many metals that have no magnetic order."], "caution": "Some of these results are doubtful; see the notes after them.", "structure": {"cell": {"a": 14.913, "b": 3.746, "c": 6.752, "beta": 115.82}, "sites": [["Ta", "4i", 0.2549, 0, 0.3299], ["V", "2a", 0, 0, 0], ["Te", "4i", 0.1003, 0, 0.4503], ["Te", "4i", 0.3588, 0, 0.0198]], "relaxed_in": "r²SCAN", "starting_structure": "a calculated one from the Alexandria database"}, "values": {"magnetic_order": "antiferromagnetic", "kind_of_order_is_decided_in_this_method": true, "net_moment_μB_per_formula_unit": 0.0, "site_moments_μB": {"Ta": [0.05, -0.05], "V": [2.36, -2.36]}, "with_spin_orbit": {"sizes_of_spin_moments_μB": {"V": 2.36}}, "without_it_on_the_same_k_points": {"sizes_of_spin_moments_μB": {"V": 2.35}}, "list_of_orders": [{"order": "the ground state's order (spins opposed in all of the V–V pairs at 3.76 Å, none at 6.75 Å and half at 7.68 Å)", "energy_meV_per_magnetic_atom": -9.4}, {"order": "parallel spins", "energy_meV_per_magnetic_atom": 0}, {"order": "spins opposed in all of the V–V pairs at 3.76 Å, all at 6.75 Å and half at 7.68 Å", "energy_meV_per_magnetic_atom": 7.9}, {"order": "spins opposed in none of the V–V pairs at 3.76 Å, all at 6.75 Å and none at 7.68 Å", "energy_meV_per_magnetic_atom": 10.6}]}, "ground_state": {"method": "r²SCAN", "program": "dft", "energy_above_hull_meV_per_atom": 34}, "notes_on_the_results": {"notes": ["By their coarse meshes of k-points, the list's energies can be several meV off.", "Spins are opposed in all of the V–V pairs at 3.75 Å. The spins form alternating (110) layers, 3.6 Å apart.", "This is the lowest state found from seven collinear starts. The list's distances and energies, per V, are from rougher runs with fewer k-points, on the structure relaxed from parallel spins. With the two compared states relaxed and with the full k-points, this state lies 10.7 meV per V below parallel spins. The list leaves out further states, from +11.6 up.", "By our own fit to the orders' energies, the couplings compete. So a non-collinear order, which this search leaves out, may be lower on the undistorted crystal, although this order's distortion can make up for that.", "In its magnetic order, a distortion shifts atoms by up to 0.01 Å, which is averaged out in the structure that is given."]}}